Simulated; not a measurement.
{"formula": "PdGeAs4", "space_group": "P2_1/c", "property": "orbital make-up of the electronic states", "method": {"name": "r²SCAN, with Löwdin's projections of the states", "program": "our DFT code", "known_error": "In our tests on 61 crystals, our DFT code and VASP agreed within 0.05 eV on a centre and 1 point on a share nine times in ten, but another choice of orbitals often changes a share by 10 to 60% of itself, and typically moves a centre by 0.1 eV, or by 0.3 for an early metal's d and 0.7 for a metal's p."}, "notes": ["Our DFT code projects the states on free atoms' orbitals, made orthogonal by Löwdin's method, and our own script averages over energy, so counts and shares are approximate.", "A shell's centre is the mean energy of the middle 80% of its filled states, over all its element's atoms, and its marks are the means around their 10% and 90% points. Its count includes its share of the bonds, so a formally empty shell has one too.", "Energies are from the Fermi level, and states are counted down to −12 eV, or −17 for Ge 4s, Ge 4p, As 4s and As 4p. A shell may have gaps between its marks, so its centre is a mean and needn't be a level. Weight in a distant band can pull a mark far out, and the centre too.", "Densities of states are of both spins, and are converged to about 5%, except beside narrow peaks and in dips. Those at the Fermi level are averaged over about 0.1 eV, so beside a steep edge they take in its tail.", "The rest of the states lies in shells that aren't named, such as most elements' outer s, or in no orbital, as between the atoms. Most metals' empty p shells aren't projected on, so their neighbours' counts and shares take in part of that weight."], "values": {"filled_shells": {"Pd 4d": {"electrons_per_atom": 9.0, "centre_eV": -4.16, "lower_mark_eV": -5.7, "upper_mark_eV": -2.7}, "Ge 4s": {"electrons_per_atom": 1.4, "centre_eV": -8.93, "lower_mark_eV": -13.2, "upper_mark_eV": -3.9}, "Ge 4p": {"electrons_per_atom": 2.5, "centre_eV": null, "lower_mark_eV": null, "upper_mark_eV": -1.7}, "As 4s": {"electrons_per_atom": 1.7, "centre_eV": -10.99, "lower_mark_eV": -13.5, "upper_mark_eV": -4.9}, "As 4p": {"electrons_per_atom": 3.3, "centre_eV": -3.5, "lower_mark_eV": -8.1, "upper_mark_eV": -0.8}}, "states_at_the_fermi_level_per_eV_per_atom": 0.19, "mean_states_per_eV_per_atom_in_ranges_from_the_fermi_level": {"−1.5 to 0 eV": 0.41, "−0.3 to 0 eV": 0.13, "0 to 0.3 eV": 0.26, "0 to 1.5 eV": 0.35}, "shares_at_the_fermi_level_percent": {"As 4p": 65, "Pd 4d": 12, "As 4s": 8, "Ge 4s": 7, "Ge 4p": 5, "the rest": 3}, "states_at_the_fermi_level_per_eV_per_atom_of_its_element": {"Pd 4d": 0.14, "Ge 4s": 0.075, "Ge 4p": 0.052, "As 4s": 0.023, "As 4p": 0.19}}, "structure": {"cell": {"a": 6.147, "b": 6.146, "c": 6.156, "beta": 90.51}, "sites": [["Pd", "2a", 0, 0, 0], ["Ge", "2d", 0.5, 0, 0.5], ["As", "4e", 0.1039, 0.1189, 0.3826], ["As", "4e", 0.3782, 0.6077, 0.3919]], "relaxed_in": "r²SCAN", "starting_structure": "a calculated one from the Alexandria database"}, "ground_state": {"method": "r²SCAN", "program": "our DFT code", "energy_above_hull_meV_per_atom": 81, "magnetic_order": "none"}, "notes_on_the_results": {"notes": ["Part of Ge 4p lies far down, among the s bands, which pull its lower mark down to −11.9 eV, and can pull its centre too, which comes out at −4.86 eV, so neither is given as a value.", "Within 1.5 eV of the Fermi level the density of states, per eV and atom and averaged over about 0.1 eV, is highest (0.58) at −1.05 eV. Within 1.5 eV of the Fermi level it is lowest (0.12) at −0.20 eV."]}, "run_times": {"this_property": ["Our DFT code, r²SCAN single point with density of states (12 atoms, 6×6×6 k-mesh, 11×11×11 k-mesh for the density of states): 30 s on 16 vCPUs (AMD EPYC)."]}}